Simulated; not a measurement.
{"conductor": "MoSi2 (C11b)", "space_group": "I4/mmm (139)", "shape": "a free-standing (110) film", "atoms_in_the_bare_cut's_repeat": "Mo3Si6", "cover_on_the_upper_face": "N", "nominal_thickness_nm_at_r²SCAN's_lattice": 0.68, "series": ["The (110) films of MoSi2 (C11b), with N on the upper face", "Covers on the 0.68 nm (110) film of MoSi2 (C11b)"], "about": "The ballistic conductance counts the channels that are open along the current, with the atoms at rest. It's the most that this perfect periodic structure could pass, with ideal contacts, and isn't a resistivity: a real line conducts far less once it's longer than a mean free path, and roughness can scatter its surface's states most.", "method": "Plane-wave PAW DFT in VASP, in r²SCAN, PBEsol and RPBE, at 450 eV, with the datasets N, Si and Mo_pv, about 13 Å of vacuum and no dipole correction. The structure is r²SCAN's, and in PBEsol and RPBE it's scaled evenly to that method's own bulk volume, without being relaxed again. The self-consistent run, which gives the work function, has a Gaussian smearing of 0.06 eV, and k-points that span 60 Å or more. In its fixed potential we took the bands and their slopes at 1277 k-points in r²SCAN, on a mesh that is 2 times as fine near the Fermi level. Our own script then continued each level linearly across its cell of that mesh, found the chemical potential at 300 K, and averaged the number of open channels over the electrons' energies. The bulk's values are calculated likewise, along the same direction. The nominal thickness is that of a layer that holds the conductor's atoms at the bulk's mean volume for an atom. The adsorption energy is over the bare film and half of a molecule of N2, at 0 K and with no zero-point energy, so a negative one binds. 1 fΩ m² is 10⁻¹⁵ Ω m², and one quantum is 77.5 µS.", "structure_found_by": "It's a flat cut through the crystal. It keeps r²SCAN's bulk lattice along its plane, in the shortest repeat. PBEsol relaxed all its atoms, both as cut and from a shaken start with no symmetry. The shaken one ended no lower, to within 5 meV, so r²SCAN then relaxed the other. Longer repeats and other packings weren't searched, so it needn't be the lowest form, and a real film might reconstruct or break up. One N atom in each repeat was then set on the upper face at 6 places in turn, and the whole film was shaken and relaxed in PBEsol. Those ended up to 1.64 eV apart, and r²SCAN relaxed the lowest, in any symmetry that it nearly had and that cost it no energy. It did the same for the next that was over 0.02 eV higher, and this is the lower of the two. Other coverages, other orders and starts beneath the face weren't tried. The cover has one atom in each repeat of the bare film, or 5.6 per nm². It's perfectly ordered, so it changes the bands but scatters nothing. Its atoms lie 4.5 Å apart, in rows that are 3.9 Å apart and run at 60° to [1-1-1] and 60° to [1-10]. r²SCAN's relaxation has 0.1 eV of smearing, and k-points that span 40 Å or more. With those it also tried a start with parallel moments and one with mixed signs. No moment of 0.1 μB stayed that lowers the cell by 3 meV, so the final runs start with no spin.", "tests": "Our sums gave free electrons' exact conductance within 1% in one, two and three dimensions, but they can miscount at a node or a small gap, usually upwards, unless the mesh there is very fine. Several metals' bulk conductances are within about 1% of those that a second code, our DFT code, gave by another method, and CoSi's and CuAl2's within 3%. A finer mesh moved most tested bulks' by at most about 1%. In seven films, of Cu, Ru, Mo, NiAl, MoP, CoSi and NbAs, a cutoff of 600 eV, 5 Å more vacuum, denser k-points or a finer mesh for the bands moved r²SCAN's conductance by at most 1.1%, its excess energy by 0.4% and its work function by 0.03 eV (0.7%). ", "lab_check": "The conductance hasn't been checked against measurements. The work functions missed our check, on 24 clean faces of ten elements, in films of 1.5 nm or more, against Derry, Kern and Worth's recommended values (as arXiv:1902.07811 quotes them). On average r²SCAN's were 0.28 eV (5.9%) off, PBEsol's 0.20 eV (4.2%) and RPBE's 0.41 eV (8.7%), mostly too low, where our mark was 5%. Their changes between faces were 38 to 43% off, against a mark of 35%, though about 89% had the right sign.", "results": {"r²SCAN": {"ballistic_conductance_along": {"[1-1-1]": {"in_quanta_of_2e2_over_h_per_nm_of_width": 3.8, "per_area_of_the_cross_section_per_fOhm_m2": 0.433, "the_bulk's_per_fOhm_m2": 0.135, "over_the_bulk's": 3.2, "over_the_bare_film's": 0.764, "quanta_with_the_chemical_potential_shifted_by_eV": {"-0.2": 3.89, "-0.1": 4.32, "+0.1": 3.2, "+0.2": 2.74}, "conductivity_over_the_bulk's_if_all_states_had_one_lifetime": 1.98}, "[1-10]": {"in_quanta_of_2e2_over_h_per_nm_of_width": 3.34, "per_area_of_the_cross_section_per_fOhm_m2": 0.381, "the_bulk's_per_fOhm_m2": 0.113, "over_the_bulk's": 3.39, "over_the_bare_film's": 0.584, "quanta_with_the_chemical_potential_shifted_by_eV": {"-0.2": 3.93, "-0.1": 3.62, "+0.1": 2.95, "+0.2": 2.51}, "conductivity_over_the_bulk's_if_all_states_had_one_lifetime": 2.32}}, "density_of_states_at_the_chemical_potential_per_eV_and_atom_of_the_conductor": 0.335, "the_bulk's_density_of_states": 0.0679, "mean_of_the_two_faces'_work_functions_eV": 4.62, "adsorption_energy_eV_per_atom": -0.7}, "PBEsol": {"lengths_scaled_by": 0.9975, "ballistic_conductance_along": {"[1-1-1]": {"in_quanta_of_2e2_over_h_per_nm_of_width": 4.0, "per_area_of_the_cross_section_per_fOhm_m2": 0.457, "the_bulk's_per_fOhm_m2": 0.156, "over_the_bulk's": 2.94, "over_the_bare_film's": 0.745, "quanta_with_the_chemical_potential_shifted_by_eV": {"-0.2": 4.46, "-0.1": 4.68, "+0.1": 3.29, "+0.2": 2.79}, "conductivity_over_the_bulk's_if_all_states_had_one_lifetime": 1.9}, "[1-10]": {"in_quanta_of_2e2_over_h_per_nm_of_width": 3.39, "per_area_of_the_cross_section_per_fOhm_m2": 0.388, "the_bulk's_per_fOhm_m2": 0.122, "over_the_bulk's": 3.19, "over_the_bare_film's": 0.596, "quanta_with_the_chemical_potential_shifted_by_eV": {"-0.2": 4.28, "-0.1": 3.78, "+0.1": 2.98, "+0.2": 2.53}, "conductivity_over_the_bulk's_if_all_states_had_one_lifetime": 2.24}}, "density_of_states_at_the_chemical_potential_per_eV_and_atom_of_the_conductor": 0.352, "the_bulk's_density_of_states": 0.0801, "mean_of_the_two_faces'_work_functions_eV": 4.69, "adsorption_energy_eV_per_atom": -0.7}, "RPBE": {"lengths_scaled_by": 1.0085, "ballistic_conductance_along": {"[1-1-1]": {"in_quanta_of_2e2_over_h_per_nm_of_width": 3.91, "per_area_of_the_cross_section_per_fOhm_m2": 0.443, "the_bulk's_per_fOhm_m2": 0.145, "over_the_bulk's": 3.05, "over_the_bare_film's": 0.731, "quanta_with_the_chemical_potential_shifted_by_eV": {"-0.2": 3.99, "-0.1": 4.43, "+0.1": 3.2, "+0.2": 2.84}, "conductivity_over_the_bulk's_if_all_states_had_one_lifetime": 1.9}, "[1-10]": {"in_quanta_of_2e2_over_h_per_nm_of_width": 3.34, "per_area_of_the_cross_section_per_fOhm_m2": 0.377, "the_bulk's_per_fOhm_m2": 0.116, "over_the_bulk's": 3.26, "over_the_bare_film's": 0.599, "quanta_with_the_chemical_potential_shifted_by_eV": {"-0.2": 3.97, "-0.1": 3.66, "+0.1": 2.9, "+0.2": 2.56}, "conductivity_over_the_bulk's_if_all_states_had_one_lifetime": 2.23}}, "density_of_states_at_the_chemical_potential_per_eV_and_atom_of_the_conductor": 0.375, "the_bulk's_density_of_states": 0.0802, "mean_of_the_two_faces'_work_functions_eV": 4.49, "adsorption_energy_eV_per_atom": -0.26}}, "agreement_on_the_conductance_per_area": {"[1-1-1]": {"range_across_methods_as_percent_of_their_mean": 5, "it_is": "above the bulk's in every method"}, "[1-10]": {"range_across_methods_as_percent_of_their_mean": 3, "it_is": "above the bulk's in every method"}}, "inside_the_film": {"about": "In r²SCAN. The shares of the conductance along [1-1-1] weigh each state by its projections on the atoms' spheres, which favour d orbitals.", "layers": 3, "spacings_of_the_top_layers_in_the_bulk_and_here_A": [[2.265, 2.217], [2.265, 2.232]], "the_cover": {"atoms_per_nm2": 5.6, "height_over_the_conductor's_highest_atom_A": 0.92, "bonds_within_1.25_times_its_shortest_A": {"Si": [1.72, 1.72]}, "percent_of_the_conductance": 5.0}, "percent_of_the_conductance_by_layer_from_the_top": [["MoSi2", 26.6], ["MoSi2", 8.1], ["MoSi2", 60.3]]}, "structure_in_r²SCAN": {"repeat_A": [[4.5187, 0.0, 0.0], [2.2478, 3.9199, 0.0]], "currents'_directions": {"[1-1-1]": [1.0, 0.0, 0.0], "[1-10]": [0.501, -0.865, 0.0]}, "atoms_A": [["Si", 4.464, 2.566, 7.488], ["Si", 2.277, 1.295, 7.488], ["Mo", -0.013, -0.029, 7.61], ["Si", 1.1, 0.614, 9.743], ["Si", 5.641, 3.248, 9.743], ["Mo", 3.371, 1.931, 9.795], ["Si", 4.388, 2.688, 11.995], ["Si", 2.353, 1.173, 11.995], ["Mo", -0.013, -0.029, 11.942], ["N", 1.111, 1.931, 12.92]]}, "run_times": ["r²SCAN relaxation of a bulk crystal, in VASP, 2 runs (3 atoms): 66 to 120 s each on 16 vCPUs (AMD EPYC).", "r²SCAN bands of a bulk crystal, in VASP (3 atoms): 1,870 s on 32 vCPUs (AMD EPYC).", "PBEsol relaxation of a bulk crystal, in VASP, 2 runs (3 atoms): 22 to 82 s each on 16 vCPUs (AMD EPYC).", "PBEsol bands of a bulk crystal, in VASP (3 atoms): 636 s on 32 vCPUs (AMD EPYC).", "RPBE relaxation of a bulk crystal, in VASP, 2 runs (3 atoms): 21 to 88 s each on 16 vCPUs (AMD EPYC).", "RPBE bands of a bulk crystal, in VASP (3 atoms): 575 s on 32 vCPUs (AMD EPYC).", "PBEsol relaxation of a film, in VASP, 10 runs (9 to 10 atoms): 45 to 1,228 s each on 16 vCPUs (AMD EPYC, Intel Xeon).", "r²SCAN relaxation of a film, in VASP, 3 runs (9 to 10 atoms): 435 to 1,322 s each on 16 vCPUs (AMD EPYC).", "r²SCAN single point of a film, in VASP, 7 runs (9 to 10 atoms): 140 to 892 s each on 16 vCPUs (AMD EPYC, Intel Xeon).", "r²SCAN bands of a film, in VASP, 2 runs (9 to 10 atoms): 4,228 to 6,238 s each on 16 vCPUs (AMD EPYC).", "r²SCAN single point of a bulk crystal, in VASP (3 atoms): 159 s on 16 vCPUs (Intel Xeon).", "PBEsol bands of a film, in VASP, 2 runs (9 to 10 atoms): 1,379 to 2,978 s each on 16 vCPUs (AMD EPYC).", "PBEsol single point of a bulk crystal, in VASP (3 atoms): 127 s on 16 vCPUs (AMD EPYC).", "RPBE bands of a film, in VASP, 2 runs (9 to 10 atoms): 1,254 to 3,553 s each on 16 vCPUs (AMD EPYC, Intel Xeon).", "RPBE single point of a bulk crystal, in VASP (3 atoms): 90 s on 16 vCPUs (Intel Xeon).", "PBEsol relaxation of a film, in VASP, which ended unfinished (10 atoms): 1,421 s on 16 vCPUs (Intel Xeon).", "r²SCAN relaxation of a molecule, in VASP, 2 runs (2 atoms): 21 to 35 s each on 16 vCPUs (AMD EPYC).", "r²SCAN single point of a molecule, in VASP (2 atoms): 20 s on 16 vCPUs (AMD EPYC).", "PBEsol single point of a film, in VASP (9 atoms): 121 s on 16 vCPUs (AMD EPYC).", "PBEsol relaxation of a molecule, in VASP, 2 runs (2 atoms): 8 to 25 s each on 16 vCPUs (AMD EPYC, Intel Xeon).", "PBEsol single point of a molecule, in VASP (2 atoms): 11 s on 16 vCPUs (AMD EPYC).", "RPBE single point of a film, in VASP (9 atoms): 97 s on 16 vCPUs (AMD EPYC).", "RPBE relaxation of a molecule, in VASP, 2 runs (2 atoms): 7 to 18 s each on 16 vCPUs (AMD EPYC, Intel Xeon).", "RPBE single point of a molecule, in VASP (2 atoms): 19 s on 16 vCPUs (AMD EPYC)."]}